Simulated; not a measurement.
{"formula": "Co4Ga3Ge", "space_group": "P4/mmm", "property": "Bader charges", "method": {"name": "r²SCAN, with Bader's analysis of the density", "program": "our DFT code", "known_error": "In our tests on over 100 crystals, our DFT code's and VASP's mean charges of an element differed by 0.01 e in the median, and by about 0.3 e at most, in perchlorates, where our DFT code's match a calculation with all the electrons."}, "notes": ["Sites are numbered by element in the order of the structure's list, and are given only where an element's atoms differ by 0.05 e or more.", "A Bader charge is not an oxidation state: in a salt it's usually smaller, and in an alloy it also counts how the atoms share the space.", "Our own script averages the atoms' charges, and gives any maximum of the density on a bond between two like atoms of a non-metal or metalloid to those atoms.", "Electrons between the atoms, as in an electride, count as an atom's unless the density has a maximum there.", "The remaining notes are on the crystal's structure and ground state.", "r²SCAN puts the magnetic metals Cr, Fe and Co too low in energy beside many of their compounds, so one that has been made can seem unstable, most of all where that element is among its competing phases.", "r²SCAN can give a metal moments that are too large, or that the real one lacks, and can choose the wrong order."], "caution": "The crystal's structure or ground state is in some doubt; see the notes after the results.", "values": {"mean_charges_e": {"Co": -0.27, "Ga": 0.33, "Ge": 0.11}, "charges_of_unlike_sites_e": {"Co1": -0.33, "Co2": -0.22}, "mean_basin_volumes_Å3": {"Co": 11.7, "Ga": 11.5, "Ge": 12.6}}, "structure": {"cell": {"a": 2.87, "c": 11.392}, "sites": [["Co", "2g", 0, 0, 0.1241], ["Co", "2g", 0, 0, 0.3782], ["Ga", "1c", 0.5, 0.5, 0], ["Ga", "2h", 0.5, 0.5, 0.2476], ["Ge", "1d", 0.5, 0.5, 0.5]], "relaxed_in": "r²SCAN", "starting_structure": "a calculated one from the Alexandria database"}, "ground_state": {"method": "r²SCAN", "program": "our DFT code", "energy_above_hull_meV_per_atom": 52, "magnetic_order": "ferrimagnetic", "kind_of_order_is_decided_in_this_method": false}, "notes_on_the_results": {"notes": ["The remaining notes are on the crystal's structure and ground state.", "The magnetic order is undecided, since the lowest states are too close to rank with confidence.", "In its magnetic order, a distortion shifts atoms by up to 0.01 Å, which is averaged out in the structure that is given."]}, "run_times": {"this_property": ["Our DFT code, r²SCAN single point with Bader charges (8 atoms, 1,152 k-points, spin-polarised): 3.4 min on 4 vCPUs (AMD EPYC)."]}}